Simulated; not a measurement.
{"formula": "Na2SnF6", "space_group": "P4_2/mnm", "property": "phonon spectrum", "method": {"name": "harmonic phonons by finite displacements in r²SCAN", "program": "The DFT code for the forces and phonopy 4.13 for the interpolation, with our own scripts for the force constants and sums", "known_error": "In our tests of r²SCAN on insulators without moments, the highest optical frequency at Γ, without any longitudinal shift, was typically 1.3% from the measured one (91 crystals) and the entropy at 298 K 1.2% (62), with nine in ten within about 6 and 4%, but one soft polar mode was 30% too low."}, "notes": ["The force constants are from frozen waves at 6 distinct wavevectors, on a superlattice that is at least 10 Å across.", "The LO–TO splitting is from Born charges and ε∞ found by perturbation theory with r²SCAN.", "The optical frequencies at Γ are without the shift of the longitudinal modes.", "The sums over the modes are given whether or not the crystal survives to each temperature, and leave out anharmonicity and thermal expansion.", "An instability between the calculated wavevectors could be missed, as could a weak one to a uniform strain.", "The Debye temperature is that of a Debye spectrum with the same mean frequency, and can lie far from the usual one, which rests on the sound waves.", "The dispersion's lines are in the reciprocal axes of the conventional cell, and run from Γ up to the wave that doubles the primitive cell. A point with * is interpolated, which is least sure for the lowest branches, and can make a real mode imaginary. At ζ = 0 the longitudinal modes have their shift for that direction.", "The values leave out spin–orbit coupling.", "The remaining notes are on the crystal's structure and ground state.", "The gap of a halide in r²SCAN is typically 25 to 35% too narrow, by our tests."], "values": {"has_imaginary_modes": false, "highest_frequency_cm-1": 605, "optical_frequencies_at_gamma_cm-1": [33, 55, 55, 60, 91, 91, 97, 120, 120, 149, 152, 152, 157, 168, 172, 172, 182, 182, 217, 217, 218, 230, 233, 239, 239, 240, 245, 245, 247, 249, 256, 256, 258, 258, 268, 288, 292, 325, 329, 473, 473, 475, 479, 538, 538, 542, 542, 555, 573, 576, 600], "highest_longitudinal_frequency_at_gamma_cm-1": 605, "frequencies_at_zone_boundary_cm-1": {"Z": [31, 31, 35, 35, 47, 47, 71, 71, 101, 101, 116, 116, 157, 157, 159, 159, 170, 170, 175, 175, 176, 176, 228, 228, 234, 234, 244, 244, 245, 245, 246, 246, 249, 249, 261, 261, 266, 266, 302, 302, 342, 342, 473, 473, 477, 477, 539, 539, 541, 541, 574, 574, 603, 603], "M": [49, 49, 62, 62, 72, 72, 73, 73, 97, 97, 119, 119, 122, 122, 144, 144, 161, 161, 177, 177, 193, 193, 204, 204, 231, 231, 244, 244, 247, 247, 254, 254, 266, 266, 274, 274, 292, 292, 293, 293, 304, 304, 478, 478, 503, 503, 542, 542, 550, 550, 563, 563, 573, 573], "A": [58, 58, 59, 59, 67, 67, 86, 86, 97, 97, 113, 113, 127, 127, 144, 144, 166, 166, 171, 171, 182, 182, 204, 204, 231, 231, 242, 242, 253, 253, 254, 254, 274, 274, 280, 280, 282, 282, 290, 290, 304, 304, 479, 479, 502, 502, 545, 545, 547, 547, 563, 563, 574, 574], "R": [62, 62, 74, 74, 80, 80, 92, 92, 99, 99, 136, 136, 152, 152, 157, 157, 176, 176, 180, 180, 184, 184, 196, 196, 204, 204, 220, 220, 238, 238, 243, 243, 243, 243, 284, 284, 285, 285, 304, 304, 326, 326, 469, 469, 485, 485, 537, 537, 559, 559, 576, 576, 586, 586], "X": [62, 62, 70, 70, 77, 77, 89, 89, 99, 99, 134, 134, 155, 155, 161, 161, 175, 175, 182, 182, 186, 186, 189, 189, 207, 207, 218, 218, 236, 236, 242, 242, 261, 261, 275, 275, 275, 275, 311, 311, 325, 325, 470, 470, 481, 481, 539, 539, 566, 566, 574, 574, 583, 583]}, "dispersion_cm-1": {"(ζ, 0, 0)": {"ζ = 0": [0, 0, 0, 33, 55, 55, 60, 91, 91, 97, 120, 120, 149, 152, 157, 165, 168, 172, 182, 182, 182, 217, 218, 228, 230, 233, 239, 239, 240, 245, 245, 247, 249, 256, 258, 258, 268, 288, 292, 299, 325, 329, 473, 473, 475, 479, 538, 542, 542, 555, 573, 576, 597, 600], "ζ = 1/4*": [34, 50, 53, 60, 67, 71, 71, 80, 97, 108, 116, 127, 150, 156, 158, 164, 167, 174, 179, 180, 188, 207, 208, 214, 216, 219, 222, 231, 232, 241, 242, 250, 255, 258, 265, 267, 275, 281, 307, 307, 320, 328, 472, 473, 475, 479, 538, 541, 557, 560, 573, 576, 586, 594], "ζ = 1/2": [62, 62, 70, 70, 77, 77, 89, 89, 99, 99, 134, 134, 155, 155, 161, 161, 175, 175, 182, 182, 186, 186, 189, 189, 207, 207, 218, 218, 236, 236, 242, 242, 261, 261, 275, 275, 275, 275, 311, 311, 325, 325, 470, 470, 481, 481, 539, 539, 566, 566, 574, 574, 583, 583]}, "(ζ, ζ, 0)": {"ζ = 0": [0, 0, 0, 33, 55, 55, 60, 91, 91, 97, 120, 120, 149, 152, 157, 165, 168, 172, 182, 182, 182, 217, 218, 228, 230, 233, 239, 239, 240, 245, 245, 247, 249, 256, 258, 258, 268, 288, 292, 299, 325, 329, 473, 473, 475, 479, 538, 542, 542, 555, 573, 576, 597, 600], "ζ = 1/4*": [33, 45, 62, 71, 76, 76, 77, 82, 90, 103, 119, 135, 147, 147, 154, 162, 167, 173, 174, 179, 189, 189, 198, 204, 210, 217, 228, 239, 239, 242, 251, 255, 257, 261, 266, 276, 278, 282, 298, 302, 315, 330, 474, 476, 481, 485, 541, 545, 555, 559, 572, 576, 577, 583], "ζ = 1/2": [49, 49, 62, 62, 72, 72, 73, 73, 97, 97, 119, 119, 122, 122, 144, 144, 161, 161, 177, 177, 193, 193, 204, 204, 231, 231, 244, 244, 247, 247, 254, 254, 266, 266, 274, 274, 292, 292, 293, 293, 304, 304, 478, 478, 503, 503, 542, 542, 550, 550, 563, 563, 573, 573]}, "(0, 0, ζ)": {"ζ = 0": [0, 0, 0, 33, 55, 55, 60, 91, 91, 97, 120, 120, 149, 152, 152, 157, 168, 172, 172, 182, 182, 217, 217, 227, 230, 233, 239, 239, 240, 245, 245, 247, 256, 256, 258, 258, 258, 268, 292, 325, 329, 347, 473, 473, 475, 479, 538, 538, 542, 542, 573, 576, 600, 605], "ζ = 1/4*": [16, 16, 37, 38, 48, 48, 56, 92, 96, 96, 118, 118, 152, 154, 154, 160, 165, 172, 172, 178, 178, 203, 222, 222, 235, 239, 239, 241, 244, 244, 246, 249, 252, 252, 259, 260, 260, 268, 294, 315, 336, 346, 473, 473, 476, 479, 539, 539, 542, 542, 573, 576, 601, 605], "ζ = 1/2": [31, 31, 35, 35, 47, 47, 71, 71, 101, 101, 116, 116, 157, 157, 159, 159, 170, 170, 175, 175, 176, 176, 228, 228, 234, 234, 244, 244, 245, 245, 246, 246, 249, 249, 261, 261, 266, 266, 302, 302, 342, 342, 473, 473, 477, 477, 539, 539, 541, 541, 574, 574, 603, 603]}}, "density_of_states": {"bin_width_cm-1": 40, "percent_of_modes": [1, 11, 8, 9, 12, 12, 15, 8, 2, 0, 0, 5, 3, 7, 8, 0]}, "mean_frequency_cm-1": 264, "mean_frequency_by_element_cm-1": {"Na": 201, "Sn": 217, "F": 292}, "debye_temperature_of_the_mean_frequency_K": 506, "widest_gap_cm-1": 121, "branch_groups": [{"branches": 42, "range_cm-1": [0, 347], "kinetic_energy_percent": {"F": 60, "Na": 28, "Sn": 11}}, {"branches": 4, "range_cm-1": [468, 503], "kinetic_energy_percent": {"F": 99}}, {"branches": 8, "range_cm-1": [537, 605], "kinetic_energy_percent": {"F": 84, "Sn": 15}}], "zero_point_energy_meV_per_atom": 49.0, "vibrational_free_energy_meV_per_atom": {"50 K": 49, "100 K": 46, "200 K": 32, "298 K": 9, "600 K": -101, "1000 K": -304}, "vibrational_entropy_J_per_K_mol_atoms": {"50 K": 2.6, "100 K": 8.1, "200 K": 18.4, "298 K": 26.3, "600 K": 42.3, "1000 K": 54.6}, "isochoric_heat_capacity_J_per_K_mol_atoms": {"50 K": 4.9, "100 K": 11.3, "200 K": 18.3, "298 K": 21.2, "600 K": 23.9, "1000 K": 24.5}, "isochoric_specific_heat_at_298_K_J_per_g_K": 0.686, "mean_on_site_force_constant_N_per_m": {"Na": 61, "Sn": 586, "F": 129}, "rms_displacement_along_one_axis_at_298_K_Å": {"Na": 0.127, "Sn": 0.101, "F": 0.144}, "rms_displacement_along_one_axis_at_0_K_Å": {"Na": 0.066, "Sn": 0.037, "F": 0.07}, "rms_displacement_by_axis_at_298_K_Å": {"Na": {"c": 0.113, "perpendicular to c": 0.133}, "Sn": {"c": 0.094, "perpendicular to c": 0.104}, "F": {"c": 0.126, "perpendicular to c": 0.153}}}, "structure": {"cell": {"a": 5.043, "c": 10.069}, "sites": [["Na", "4e", 0, 0, 0.3363], ["Sn", "2a", 0, 0, 0], ["F", "4f", 0.2772, 0.2772, 0], ["F", "8j", 0.3135, 0.3135, 0.3549]], "relaxed_in": "r²SCAN", "starting_structure": "a calculated one from the Materials Project"}, "ground_state": {"method": "r²SCAN", "program": "dft", "energy_above_hull_meV_per_atom": 0, "magnetic_order": "none"}, "notes_on_the_results": {"notes": ["The zone's boundary is listed only where a wave doubles the cell. The softest mode there has 43% of its kinetic energy on Sn, 42% on F and 15% on Na, and moves the atoms mostly perpendicular to c."]}, "run_times": {"this_property": ["r²SCAN single point, 11 runs (18 atoms, 64 k-points): 16 to 29 s each on 4 vCPUs (AMD EPYC), summing to 4.8 min.", "r²SCAN single point, 31 runs (36 atoms, 32 k-points): 13 to 20 s each on 16 vCPUs (AMD EPYC), summing to 8.7 min.", "r²SCAN DFPT permittivity and Born charges with their ground state (18 atoms, 75 k-points, further k-points of its own for the field's response): 10 s on 16 vCPUs (AMD EPYC).", "phonopy, phonon spectrum and thermal properties from given force constants (18 atoms): 3 s on 4 vCPUs (AMD EPYC).", "phonopy, phonon density of states from given force constants (18 atoms): 2 s on 4 vCPUs (AMD EPYC).", "phonopy, phonon dispersion from given force constants (18 atoms): 2 s on 4 vCPUs (AMD EPYC).", "Together these used 2.7 vCPU-hours."]}}